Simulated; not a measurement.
{"formula": "CaPd3Bi", "space_group": "Imma", "property": "electric field gradients and quadrupole couplings", "method": {"name": "r²SCAN", "program": "our DFT code", "known_error": "In our tests on 74 crystals, 83 quadrupole couplings of various elements lay typically 10% from the measured ones, and within 25% four times in five, though small ones can be far off."}, "notes": ["The gradients are for atoms at rest. Vzz is the tensor's principal value of largest size. A coupling is the size of eQVzz/h, for the isotope's tabulated quadrupole moment Q (Stone, IAEA, INDC(NDS)-0833, 2021, and for Bi arXiv:2503.19488). A site's number counts its element's sites in the structure's order. The gradients are calculated with harder PAW data than usual, which can change the gradients at elements other than Bi by about a tenth.", "Spin–orbit coupling is left out, which can move the gradients at and beside Bi. In our tests it moved some heavy elements' by next to nothing, and Bi's in Bi₂Se₃ by over half."], "caution": "Some of these results are doubtful; see the notes after them.", "values": {"sites": {"Ca": {"Vzz_1e21_V_per_m2": -1.91, "asymmetry": 0.7, "isotope": "43Ca", "quadrupole_coupling_size_MHz": 1.88, "highest_NQR_line_MHz": 0.383}, "Pd1": {"Vzz_1e21_V_per_m2": 10.6, "asymmetry": 0.11, "isotope": "105Pd", "quadrupole_coupling_size_MHz": 169, "highest_NQR_line_MHz": 50.6}, "Pd2": {"Vzz_1e21_V_per_m2": 6.92, "asymmetry": 0.32, "isotope": "105Pd", "quadrupole_coupling_size_MHz": 110, "highest_NQR_line_MHz": 32.5}, "Bi": {"Vzz_1e21_V_per_m2": 33.9, "asymmetry": 0.42, "Vzz_axis": "along b", "isotope": "209Bi", "quadrupole_coupling_size_MHz": 346, "highest_NQR_line_MHz": 56.8}}}, "structure": {"cell": {"a": 5.56, "b": 7.903, "c": 9.325}, "sites": [["Ca", "4e", 0, 0.25, 0.4936], ["Pd", "4e", 0, 0.25, 0.8007], ["Pd", "8g", 0.25, 0.0642, 0.25], ["Bi", "4a", 0, 0, 0]], "relaxed_in": "r²SCAN", "starting_structure": "a calculated one from the Alexandria database"}, "ground_state": {"method": "r²SCAN", "program": "our DFT code", "energy_above_hull_meV_per_atom": 75, "magnetic_order": "none"}, "notes_on_the_results": {"notes": ["By Löwdin's projections, Bi's p orbital along the axis of Vzz holds 1.06 electrons, and the two across it 1.20 each on average. These counts move charge from anions to cations, so they compare only between sites with like neighbours, and to about 0.03 electron. In our tests an imbalance of under 0.2 electron followed the gradient poorly.", "The gradient at Pd1 and Pd2 is what is left of large parts that cancel. In our repeats of gradients over 0.3 × 10²¹ V/m² that passed our other checks, our DFT code's and VASP's sizes differed by over a quarter at 3 of 36 sites of Pd and 12 of 55 of Pt.", "At Ca, Pd1 and Pd2, a coarser mesh of k-points may change the gradient by up to a quarter, or by 0.04 × 10²¹ V/m² where it is small."]}, "run_times": {"this_property": ["Our DFT code, r²SCAN single point with electric field gradients, 2 runs (10 atoms, 800 eV cutoff): 23 s (1,008 k-points) and 1.8 min (2,025 k-points) on 16 vCPUs.", "Our DFT code, r²SCAN single point (10 atoms, 500 k-points): 64 s on 4 vCPUs (Intel Xeon).", "Together these used 38 vCPU-minutes."]}}